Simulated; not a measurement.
{"material": "amorphous Sn₃₈Ga₃₂In₃₀ oxide", "nominal_atomic_percent": {"Ga": 11.9, "In": 11.15, "O": 62.83, "Sn": 14.13}, "how_its_cells_were_made": "The learned potential PET-MAD-S 1.6 cooled 6 melts of about 100 atoms (starting temperature 3300 to 4100 K) at 73 to 91 K/ps, with its pressure corrected to DFT's, to 45% of their starting temperature, and then to 300 K in a few ps. VASP, in r²SCAN+rVV10 without spin, then relaxed each glass's atoms and volume at 0 K. Springs kept the hot anions from pairing. So fast a quench leaves more disorder than a real glass has, and the composition may really crystallise or unmix.", "cell": "Number 2 of 6. One cell's values scatter about the glass's.", "atoms_in_the_cell": {"Ga": 13, "In": 11, "O": 64, "Sn": 14}, "structure": {"method": "A learned potential's quench, last relaxed in r²SCAN+rVV10 by our DFT code.", "cubic_cell_side_angstrom": 10.762, "positions_angstrom": {"Ga": [[10.56, 10.06, 10.12], [7.04, 1.39, 10.19], [2.8, 4.56, 10.39], [3.43, 6.32, 8.02], [5.34, 6.42, 5.54], [0.71, 10.26, 4.49], [7.37, 9.17, 5.41], [0.0, 2.3, 9.13], [2.76, 8.59, 5.96], [3.01, 4.1, 5.51], [8.75, 10.37, 8.08], [5.05, 3.02, 1.42], [2.06, 1.07, 6.82]], "In": [[2.79, 8.96, 9.4], [8.4, 5.11, 5.88], [5.35, 3.94, 7.91], [10.22, 8.06, 6.76], [3.57, 1.28, 9.51], [7.5, 5.0, 2.89], [9.72, 2.14, 6.13], [9.67, 2.38, 1.37], [5.13, 10.28, 0.88], [2.02, 1.91, 1.67], [8.5, 10.12, 2.14]], "O": [[2.76, 8.2, 2.38], [0.8, 6.43, 3.56], [7.93, 8.69, 7.26], [0.39, 0.67, 5.86], [3.72, 6.95, 9.92], [2.45, 7.9, 7.65], [4.32, 4.62, 0.85], [2.0, 0.2, 3.3], [2.6, 2.72, 10.63], [9.97, 6.07, 7.01], [9.02, 9.34, 0.13], [3.08, 10.73, 0.65], [4.74, 10.25, 3.12], [8.26, 3.05, 4.95], [3.67, 7.42, 4.87], [8.14, 8.08, 2.39], [4.63, 4.71, 6.06], [3.07, 10.44, 5.78], [8.94, 1.27, 2.87], [8.13, 2.8, 10.7], [9.24, 5.68, 4.05], [1.0, 8.69, 5.41], [3.56, 4.59, 8.7], [7.24, 4.96, 7.5], [9.62, 3.48, 8.08], [1.13, 5.32, 9.38], [7.42, 10.44, 4.06], [2.18, 5.4, 6.62], [1.8, 5.28, 1.15], [9.74, 0.82, 9.3], [2.15, 0.16, 8.49], [4.47, 1.86, 7.71], [9.07, 5.79, 9.97], [3.9, 2.15, 2.63], [1.15, 8.84, 10.64], [9.12, 8.39, 5.0], [2.81, 2.24, 5.48], [10.2, 7.02, 1.25], [7.03, 0.32, 1.02], [5.11, 7.1, 7.36], [6.57, 3.1, 2.53], [6.77, 7.59, 9.84], [6.7, 5.44, 4.72], [0.39, 0.49, 0.87], [7.12, 5.98, 1.17], [0.07, 3.26, 10.67], [6.91, 2.46, 8.42], [8.26, 0.7, 6.61], [6.17, 7.97, 4.69], [0.02, 3.88, 5.59], [0.53, 2.66, 2.85], [1.23, 2.61, 7.79], [4.71, 9.74, 9.43], [7.07, 10.68, 8.91], [5.24, 1.77, 10.76], [5.78, 9.89, 6.61], [6.1, 4.77, 9.78], [4.64, 6.25, 2.77], [2.37, 4.48, 3.83], [5.43, 8.26, 1.28], [9.61, 4.46, 1.95], [10.68, 9.41, 2.94], [5.64, 1.59, 5.14], [10.28, 9.35, 8.33]], "Sn": [[0.57, 4.68, 7.51], [10.71, 5.3, 0.31], [8.36, 7.44, 0.39], [3.84, 0.89, 4.28], [6.1, 8.7, 8.29], [1.61, 9.68, 1.66], [7.24, 1.69, 3.88], [7.96, 4.25, 9.23], [4.83, 8.23, 3.22], [2.66, 6.18, 2.77], [0.21, 4.45, 3.66], [9.86, 7.51, 3.32], [5.38, 6.34, 0.2], [6.21, 1.01, 7.12]]}}, "density": {"method": "The volume that VASP's r²SCAN+rVV10 gave after the learned potential's quench.", "known_error": "It was 4% from the measured density (root mean square) in 45 oxide glasses and dense films.", "g_per_cm3": 6.47}, "thermal_conductivity": {"method": "Calculated by the harmonic theory of Allen and Feldman, in r²SCAN+rVV10 without spin, by our plane-wave PAW DFT code. That relaxed the cell's atoms again at its volume, to 0.003 eV/Å, and found its force constants by perturbation theory, at 500 eV and Γ. They were interpolated to 4×4×4 wavevectors, with the long-ranged forces of the Born charges. A mode's diffusivity sums its couplings to the others by the heat flux, and we gave that sum's delta function a Gaussian's standard deviation of 1.1 meV, which is four spacings of the lower half of the modes. The modes have Bose–Einstein statistics, and the structure is frozen at every temperature. Anharmonicity, the long free paths of sound waves, any electrons' heat and a film's interfaces are left out.", "known_error": "It usually reads low, and it failed its check on films. For about 55 bulk oxide glasses at room temperature, it gave a median 0.8 of the measured value, and 0.65 to 1.1 for eight in ten. About a quarter of those were measured as diffusivities, which we multiplied by our own heat capacities. For 19 oxide and nitride films the median was 0.8 too, but that range was 0.5 to 1.6, and it predicted the changes between one laboratory's films no better than assuming none. In–Zn and In–Ga–Zn oxides read 0.45 to 0.75, and no oxide of Hf or Zr could be checked. Other temperatures are nearly unchecked, and the cold values can be much lower still, as Si₃N₄'s was at 100 K.", "cautions": ["Some of these results are doubtful; see the notes after them."], "at_300_k_w_per_m_k": 0.854, "along_x_y_and_z_at_300_k_w_per_m_k": [0.834, 0.877, 0.852], "by_temperature_w_per_m_k": {"100 K": 0.456, "150 K": 0.613, "200 K": 0.723, "250 K": 0.8, "300 K": 0.854, "400 K": 0.921, "500 K": 0.958, "600 K": 0.98}, "notes_on_the_results": {"cautions": ["In this cell, some interpolated modes away from Γ are imaginary, and are left out."]}}, "dielectric_response": {"method": "Perturbation theory in r²SCAN+rVV10 by our DFT code, on a shifted 2×2×2 mesh, with the ions' part from the harmonic modes at Γ. One soft mode can dominate that part in a cell.", "known_error": "These weren't themselves checked against measurements. In 356 oxide cells both constants were a median 2% above those of a method in VASP, whose static constant erred by about 25% against measured oxides. That one was 1.6 to 1.8 times too high for five of nine films with much La or Zr, and only 0.4 to 0.6 of the four highest measured constants, those of Nb₂O₅, SrTa₂O₆, LaLuO₃ and a bismuth borate.", "electronic_dielectric_constant": 4.22, "static_dielectric_constant": 17.8, "mean_born_charges_e": {"Ga": 3.1, "In": 3.29, "O": -2.09, "Sn": 4.1}}, "run_times": ["r²SCAN+rVV10 relaxation, perturbation theory with a field and Allen–Feldman sums in our DFT code (102 atoms): 642 s on 16 vCPUs (AMD EPYC)."]}